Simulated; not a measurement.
{"formula": "Y3Pt4Ge6", "space_group": "P2_1/m", "property": "relaxed structure and formation energy", "method": {"name": "r²SCAN", "program": "dft", "known_error": "On alloys and other crystals with few anions or none in our tests, it missed measured formation enthalpies by 0.05 eV per atom and volumes by 1.5% on average. Its competing phases and elements may have used one too. Put on one zero, their energies agreed within 0.13 meV per atom in nine of ten, but about one magnetic run in fifty ended in another state."}, "notes": ["A learned potential took the relaxation's first steps, and DFT finished it. No distortion of lower symmetry was looked for, except any that an order of spins or orbitals brings, so the crystal may be unstable against one.", "The values with spin–orbit coupling rest on a further run, with no atom moved. All the others leave it out.", "The hull is built from a list of measured and predicted phases of these elements, in the same method. Most of those were relaxed by a learned potential and then loosely by DFT, which in a few left the potential's cell as it was.", "In our tests the cohesive energies of 22 transition metals missed by 0.4 eV per atom on average, and a compound carries its elements' errors in proportion.", "The states at the Fermi level are averaged over about 0.1 eV.", "A label such as Y1 counts that element's sites, in the structure's order.", "The formation energy is relative to hcp Y (ferromagnetic in r²SCAN, unlike the real metal; the moments lower it by about 40 meV per atom), fcc Pt and diamond Ge.", "Our list of phases has no other structure of this formula, so none was compared."], "values": {"formation_energy_eV_per_atom": -0.942, "energy_above_hull_meV_per_atom": 0, "cohesive_energy_eV_per_atom": 5.43, "band_gap_eV": 0.0, "states_at_fermi_level_per_eV_per_atom": 0.34, "unenhanced_sommerfeld_coefficient_mJ_per_K2_per_mol_of_atoms": 0.8, "density_g_per_cm3": 9.96, "volume_Å3_per_atom": 19.02, "magnetic_order": "none", "formation_energy_with_spin_orbit_eV_per_atom": -0.934, "band_gap_with_spin_orbit_eV": 0.0, "states_at_fermi_level_with_spin_orbit_per_eV_per_atom": 0.33, "dimensions_of_bonding": 3, "is_polar": false, "nearest_neighbours_Å": {"Pt–Ge": 2.4, "Y–Ge": 3.02}, "neighbours": {"Y1 and Y2": "9 Ge at 3.21 to 3.41 Å and 6 Pt at 3.25 to 3.37 Å", "Y3": "8 Ge (6 at 3.02, 1 at 3.07 and 1 at 3.08 Å) and 6 Pt (4 at 3.18 and 2 at 3.28 Å) [1 more Ge at 3.67 Å]", "Pt1 and Pt3": "5 Ge at 2.40 to 2.51 Å and 4 Y at 3.25 to 3.37 Å", "Pt2 and Pt4": "5 Ge at 2.46 to 2.66 Å and 5 Y at 3.18 to 3.28 Å", "Ge1 and Ge4": "3 Pt at 2.46 to 2.66 Å, 1 Ge at 2.57 Å and 4 Y at 3.02 to 3.41 Å [4 more Ge at 3.21 to 3.30 Å]", "Ge2": "3 Pt (1 at 2.45 and 2 at 2.53 Å) and 6 Y (2 at 3.02 and 4 at 3.22 Å)", "Ge3 and Ge6": "4 Pt at 2.48 to 2.51 Å, 4 Ge at 3.05 to 3.11 Å and 4 Y at 3.21 to 3.35 Å", "Ge5": "3 Pt (1 at 2.40 and 2 at 2.50 Å), 4 Ge (2 at 3.21 and 2 at 3.22 Å) and 4 Y (2 at 3.37 and 2 at 3.39 Å) [1 more Y at 3.67 Å]"}, "shortest_distances_of_other_pairs_Å": {"Y–Y": 3.88, "Pt–Pt": 3.9}, "lowest_mixture_of_other_formulas": [{"formula": "YPtGe2", "space_group": "Immm", "share_of_atoms": 0.615, "formation_energy_eV_per_atom": -0.937, "structure_is_from": "the Materials Project"}, {"formula": "YPt2Ge2", "space_group": "P2_1/c", "share_of_atoms": 0.385, "formation_energy_eV_per_atom": -0.951, "structure_is_by_analogy": true}], "energy_above_that_mixture_meV_per_atom": 0}, "structure": {"cell": {"a": 8.725, "b": 4.323, "c": 13.298, "beta": 99.53}, "sites": [["Y", "2e", 0.066, 0.25, 0.3136], ["Y", "2e", 0.5895, 0.25, 0.3114], ["Y", "2e", 0.7657, 0.25, 0.0621], ["Pt", "2e", 0.1508, 0.25, 0.5901], ["Pt", "2e", 0.4684, 0.25, 0.8753], ["Pt", "2e", 0.6459, 0.25, 0.5987], ["Pt", "2e", 0.9681, 0.25, 0.8747], ["Ge", "2e", 0.1188, 0.25, 0.0655], ["Ge", "2e", 0.1939, 0.25, 0.7772], ["Ge", "2e", 0.3767, 0.25, 0.4988], ["Ge", "2e", 0.4139, 0.25, 0.0658], ["Ge", "2e", 0.6948, 0.25, 0.782], ["Ge", "2e", 0.8736, 0.25, 0.5059]], "relaxed_in": "r²SCAN", "before_relaxation": {"source": "a calculated one from the Materials Project", "space_group": "P2_1/m", "cell": {"a": 8.728, "b": 4.323, "c": 13.283, "beta": 99.47}, "sites": [["Y", "2e", 0.0656, 0.25, 0.3139], ["Y", "2e", 0.59, 0.25, 0.3115], ["Y", "2e", 0.7655, 0.25, 0.0617], ["Pt", "2e", 0.1509, 0.25, 0.5893], ["Pt", "2e", 0.4683, 0.25, 0.8748], ["Pt", "2e", 0.6459, 0.25, 0.5991], ["Pt", "2e", 0.9685, 0.25, 0.8742], ["Ge", "2e", 0.1179, 0.25, 0.0654], ["Ge", "2e", 0.194, 0.25, 0.7768], ["Ge", "2e", 0.3776, 0.25, 0.4986], ["Ge", "2e", 0.4144, 0.25, 0.066], ["Ge", "2e", 0.6957, 0.25, 0.7824], ["Ge", "2e", 0.8732, 0.25, 0.5062]]}}, "notes_on_the_results": {"notes": ["The relaxed crystal is itself among the listed phases, one from the Materials Project, and the Materials Project or the COD lists a sample in its space group.", "No lower state came from starting with parallel spins."]}, "run_times": {"relaxation_and_ground_state": ["The learned potential PET-MAD, first guess at the structure, which DFT may not use (26 atoms): 19 s on 4 vCPUs (Intel Xeon).", "r²SCAN single point, 2 runs (26 atoms, spin-polarised): 24 s (24 k-points) and 49 s (70 k-points, light settings) on 4 vCPUs.", "r²SCAN single point, 2 runs (26 atoms, 70 k-points, light settings): 13 s and 39 s (spin-polarised) on 16 vCPUs.", "r²SCAN single point (26 atoms, 180 k-points): 3 s on one H100 GPU.", "r²SCAN relaxation (26 atoms, 84 k-points, 5 steps): 31 s on 16 vCPUs (Intel Xeon).", "r²SCAN single point with band energies (26 atoms, 96 k-points, bands at 152 k-points): 4 s on one H100 GPU.", "r²SCAN single point with density of states (26 atoms, 48 k-points, 384-point k-mesh for the density of states): 3 s on one H100 GPU.", "r²SCAN+SOC single point with density of states (26 atoms, 48 k-points, 384-point k-mesh for the density of states): 2.3 min on 16 vCPUs (Intel Xeon).", "Together these used 65 vCPU-minutes and 11 s of an H100."]}}